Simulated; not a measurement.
{"formula": "Al3Te3I", "space_group": "Pnma", "property": "electric field gradients and quadrupole couplings", "method": {"name": "r²SCAN+rVV10", "program": "dft", "known_error": "In our tests on 74 crystals, 83 quadrupole couplings of various elements lay typically 10% from the measured ones, and within 25% four times in five, though small ones can be far off."}, "notes": ["The gradients are for atoms at rest. Vzz is the tensor's principal value of largest size. A coupling is the size of eQVzz/h, for the isotope's tabulated quadrupole moment Q (Stone, IAEA, INDC(NDS)-0833, 2021). A site's number counts its element's sites in the structure's order.", "Spin–orbit coupling is left out, which can move the gradients at and beside Te and I. In our tests it moved some heavy elements' by next to nothing, and Bi's in Bi₂Se₃ by over half.", "The remaining notes are on the crystal's structure and ground state.", "The gap in r²SCAN+rVV10 is typically 20 to 30% too narrow, by our tests."], "caution": "Some of these results are doubtful; see the notes after them.", "values": {"sites": {"Al1": {"Vzz_1e21_V_per_m2": -3.27, "asymmetry": 0.03, "isotope": "27Al", "quadrupole_coupling_size_MHz": 11.6, "highest_NQR_line_MHz": 3.48}, "Al2": {"Vzz_1e21_V_per_m2": 0.53, "asymmetry": 0.87, "isotope": "27Al", "quadrupole_coupling_size_MHz": 1.89, "highest_NQR_line_MHz": 0.511}, "Al3": {"Vzz_1e21_V_per_m2": -3.27, "asymmetry": 0.08, "isotope": "27Al", "quadrupole_coupling_size_MHz": 11.6, "highest_NQR_line_MHz": 3.47}, "Te1": {"Vzz_1e21_V_per_m2": -11.1, "asymmetry": 0.46}, "Te2": {"Vzz_1e21_V_per_m2": -11.9, "asymmetry": 0.3}, "Te3": {"Vzz_1e21_V_per_m2": -10.8, "asymmetry": 0.75}, "I": {"Vzz_1e21_V_per_m2": 47.8, "asymmetry": 0.18, "Vzz_axis": "towards a neighbouring Al", "isotope": "127I", "quadrupole_coupling_size_MHz": 796, "highest_NQR_line_MHz": 237}}}, "structure": {"cell": {"a": 11.303, "b": 4.107, "c": 19.886}, "sites": [["Al", "4c", 0.0481, 0.25, 0.1008], ["Al", "4c", 0.1651, 0.25, 0.6324], ["Al", "4c", 0.169, 0.25, 0.9924], ["Te", "4c", 0.0923, 0.25, 0.8657], ["Te", "4c", 0.177, 0.25, 0.4996], ["Te", "4c", 0.2258, 0.25, 0.1904], ["I", "4c", 0.4521, 0.25, 0.8313]], "relaxed_in": "r²SCAN+rVV10", "starting_structure": "a measured one from the Crystallography Open Database"}, "ground_state": {"method": "r²SCAN+rVV10", "program": "dft", "energy_above_hull_meV_per_atom": 0, "magnetic_order": "none"}, "notes_on_the_results": {"notes": ["By Löwdin's projections, I's p orbital along the axis of Vzz holds 1.52 electrons, and the two across it 1.89 each on average. These counts move charge from anions to cations, so they compare only between sites with like neighbours, and to about 0.03 electron. In our tests such counts followed large changes of a gradient, but not always those of about 10%.", "Where the asymmetry is near 1, Vzz's sign and axis say little."]}, "run_times": {"this_property": ["r²SCAN+rVV10 single point with electric field gradients (28 atoms, 40 k-points): 24 s on 16 vCPUs (AMD EPYC).", "r²SCAN+rVV10 single point (28 atoms, 40 k-points): 38 s on 16 vCPUs (AMD EPYC).", "Together these used 17 vCPU-minutes."]}}